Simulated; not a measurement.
{"formula": "RbNb4Cl11", "space_group": "Pmma", "property": "Bader charges", "method": {"name": "r²SCAN, with Bader's analysis of the density", "program": "our DFT code", "known_error": "In our tests on over 100 crystals, our DFT code's and VASP's mean charges of an element differed by 0.01 e in the median, and by about 0.3 e at most, in perchlorates, where our DFT code's match a calculation with all the electrons."}, "notes": ["Sites are numbered by element in the order of the structure's list, and are given only where an element's atoms differ by 0.05 e or more.", "A Bader charge is not an oxidation state: in a salt it's usually smaller, and in an alloy it also counts how the atoms share the space.", "Our own script averages the atoms' charges, and gives any maximum of the density on a bond between two like atoms of a non-metal or metalloid to those atoms."], "structure": {"cell": {"a": 16.225, "b": 6.946, "c": 6.755}, "sites": [["Rb", "2e", 0.25, 0, 0.4813], ["Nb", "4g", 0, 0.2867, 0], ["Nb", "4j", 0.1411, 0.5, 0.8811], ["Cl", "2f", 0.25, 0.5, 0.5946], ["Cl", "4i", 0.0829, 0, 0.1409], ["Cl", "4j", 0.085, 0.5, 0.216], ["Cl", "4k", 0.25, 0.2668, 0.0198], ["Cl", "8l", 0.0796, 0.2471, 0.6853]], "relaxed_in": "r²SCAN", "starting_structure": "a measured one from the Crystallography Open Database"}, "values": {"mean_charges_e": {"Rb": 0.9, "Nb": 1.54, "Cl": -0.64}, "charges_of_unlike_sites_e": {"Nb1": 1.47, "Nb2": 1.6, "Cl1": -0.69, "Cl2": -0.68, "Cl3": -0.61, "Cl4": -0.67, "Cl5": -0.61}, "mean_basin_volumes_Å3": {"Rb": 30.0, "Nb": 13.4, "Cl": 27.0}}, "ground_state": {"method": "r²SCAN", "program": "our DFT code", "energy_above_hull_meV_per_atom": 0, "magnetic_order": "none"}, "notes_on_the_results": {"notes": ["The remaining notes are on the crystal's structure and ground state.", "At its size, the gap in r²SCAN is typically 20 to 40% too narrow, by our tests, and can be under half the real one."]}, "run_times": {"this_property": ["Our DFT code, r²SCAN single point with Bader charges (32 atoms, 60 k-points): 23 s on 16 vCPUs (AMD EPYC)."]}}